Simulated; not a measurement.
{"formula": "Cs2RbAgF6", "space_group": "Fm-3m", "property": "relaxed structure and formation energy", "method": {"name": "r²SCAN", "program": "dft", "known_error": "On oxides and halides in our tests, it missed measured formation enthalpies by 0.07 eV per atom and volumes by 1% on average. Its competing phases and elements may have used any of our builds. Put on one zero, their energies agreed within 0.13 meV per atom in nine of ten, but about one magnetic run in fifty ended in another state."}, "notes": ["A learned potential took the relaxation's first steps, and DFT finished it. No distortion of lower symmetry was looked for, except any that an order of spins or orbitals brings, so the crystal may be unstable against one.", "The hull is built from a list of measured and predicted phases of these elements, in the same method. Most of those were relaxed by a learned potential and then loosely by DFT, which in a few left the potential's cell as it was.", "In our tests the cohesive energies of 22 transition metals missed by 0.4 eV per atom on average, and a compound carries its elements' errors in proportion.", "The formation energy is relative to bcc Cs, bcc Rb, fcc Ag and F₂ molecules.", "Our list of phases has no other structure of this formula, so none was compared.", "Its gap is called direct or indirect in the zone of the magnetic cell, which is twice as large as the crystal's primitive cell and folds its bands.", "r²SCAN can choose the wrong magnetic order, or give one to a crystal that really has none."], "caution": "Some of these results are doubtful; see the notes after them.", "values": {"formation_energy_eV_per_atom": -2.346, "energy_above_hull_meV_per_atom": 0, "cohesive_energy_eV_per_atom": 3.37, "band_gap_eV": 1.56, "gap_is_direct": true, "least_direct_gap_eV": 1.56, "density_g_per_cm3": 4.57, "volume_Å3_per_atom": 20.81, "magnetic_order": "antiferromagnetic", "kind_of_order_is_decided_in_this_method": true, "net_moment_μB_per_formula_unit": 0.0, "dimensions_of_bonding": 3, "is_polar": false, "nearest_neighbours_Å": {"Ag–F": 2.07, "Rb–F": 2.63, "Cs–F": 3.34}, "neighbours": {"Cs": "12 F at 3.34 Å [CsF₁₂ cuboctahedron]", "Rb": "6 F at 2.63 Å [RbF₆ octahedron]", "Ag": "6 F at 2.07 Å [AgF₆ octahedron]", "F": "1 Ag at 2.07 Å, 1 Rb at 2.63 Å and 4 Cs at 3.34 Å"}, "lowest_mixture_of_other_formulas": [{"formula": "Cs2AgF5", "space_group": "Pna2_1", "share_of_atoms": 0.8, "formation_energy_eV_per_atom": -2.186, "structure_is_by_analogy": true}, {"formula": "RbF", "space_group": "Fm-3m", "share_of_atoms": 0.2, "formation_energy_eV_per_atom": -2.87, "structure_is_from": "the Materials Project"}], "energy_above_that_mixture_meV_per_atom": -24}, "structure": {"cell": {"a": 9.407}, "sites": [["Cs", "8c", 0.25, 0.25, 0.25], ["Rb", "4a", 0, 0, 0], ["Ag", "4b", 0.5, 0.5, 0.5], ["F", "24e", 0.2795, 0, 0]], "relaxed_in": "r²SCAN", "before_relaxation": {"source": "a calculated one from the Alexandria database", "space_group": "Fm-3m", "cell": {"a": 9.584}, "sites": [["Cs", "8c", 0.25, 0.25, 0.25], ["Rb", "4a", 0, 0, 0], ["Ag", "4b", 0.5, 0.5, 0.5], ["F", "24e", 0.2785, 0, 0]]}}, "notes_on_the_results": {"notes": ["The relaxed crystal is itself among the listed phases, one from Alexandria.", "Without a U, the gap in r²SCAN of a compound with moments on an open d shell can be several times too narrow."]}, "run_times": {"relaxation_and_ground_state": ["The learned potential PET-MAD, first guess at the structure, which DFT may not use (10 atoms): 9 s on 4 vCPUs (Intel Xeon).", "r²SCAN single point, 6 runs: from 7 s (10 atoms, 4×4×4 k-mesh, light settings) to 22 s (20 atoms, 32 k-points, spin-polarised, light settings) on 4 vCPUs (Intel Xeon), summing to 85 s.", "r²SCAN single point (20 atoms, 108 k-points, spin-polarised): 7 s on 16 vCPUs (AMD EPYC).", "r²SCAN relaxation (10 atoms, 4×4×4 k-mesh, spin-polarised, 4 steps): 16 s on 4 vCPUs (Intel Xeon).", "r²SCAN single point with band energies, 2 runs (20 atoms, 108 k-points, spin-polarised): 11 s (bands at 40 k-points) and 13 s (bands at 41 k-points) on 16 vCPUs (AMD EPYC).", "Together these used 16 vCPU-minutes."]}}